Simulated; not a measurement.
{"formula": "Cs6ZnFeO5", "space_group": "Cm", "property": "effective masses", "method": {"name": "r²SCAN+U+rVV10 without spin–orbit coupling or phonons, as the bare bands' conductivity masses, averaged over each edge's carriers at 300 K", "program": "The DFT code and BoltzTraP2 26.3.1"}, "notes": ["A carrier's mass is the harmonic mean over directions.", "The distance to the next band is the least at one k-point, among the states within 0.1 eV of the edge.", "The masses are averaged over magnetic domains.", "The moments are held in their order, which a real crystal may have lost at 300 K. Another order, even of nearly the same energy, can halve or double a heavy mass.", "Values are capped at 50 mₑ. A heavier mass is only rough, and the interpolation's noise can make it far too light.", "These masses can depend strongly on the U, and with the same U two codes differed by a quarter in one of our tests. Real carriers in such a crystal may hop as small polarons, which are left out.", "The remaining notes are on the crystal's structure and ground state.", "In our tests on oxides, the gap in r²SCAN with a U missed measured ones by 0.5 eV on average, and was about as often too wide as too narrow.", "r²SCAN+U+rVV10 can choose the wrong magnetic order, or give one to a crystal that really has none."], "caution": "Some of these results are doubtful; see the notes after them.", "structure": {"cell": {"a": 7.392, "b": 12.234, "c": 7.233, "beta": 95.4}, "sites": [["Cs", "2a", 0, 0, 0], ["Cs", "2a", 0.294, 0, 0.628], ["Cs", "4b", 0.1308, 0.2584, 0.3187], ["Cs", "4b", 0.1409, 0.2883, 0.8185], ["Zn", "2a", 0.436, 0, 0.1439], ["Fe", "2a", 0.8298, 0, 0.5105], ["O", "2a", 0.6008, 0, 0.3657], ["O", "4b", 0.3429, 0.1322, 0.0439], ["O", "4b", 0.4401, 0.3694, 0.5929]], "relaxed_in": "r²SCAN+U+rVV10 (U = 2.5 eV on Fe)", "starting_structure": "a calculated one from the Open Quantum Materials Database"}, "values": {"electron_mass_mₑ": 0.48, "electron_masses_by_direction_mₑ": {"along b": 0.43, "at 3° from [101]": 0.44, "at 2° from [10−1]": 0.58}, "electron_density_of_states_mass_mₑ": 0.47, "effective_density_of_conduction_states_at_300_K_per_cm3": 8e+18, "distance_to_the_next_conduction_band_of_its_spin_eV": 0.42, "hole_mass_mₑ": 39, "hole_masses_by_direction_mₑ": {"along [101]": 18, "along b": "over 50", "at 2° from [10−1]": "over 50"}, "hole_density_of_states_mass_mₑ": 14, "effective_density_of_valence_states_at_300_K_per_cm3": 1.4e+21, "distance_to_the_next_valence_band_of_its_spin_eV": 0.1}, "ground_state": {"method": "r²SCAN+U+rVV10", "program": "dft", "energy_above_hull_meV_per_atom": 8, "magnetic_order": "antiferromagnetic", "kind_of_order_is_decided_in_this_method": false}, "notes_on_the_results": {"notes": ["Holes: 18.2 mₑ along [101], 65 along b and 170 at 2° from [10−1], with a harmonic mean of 39.3. Their density-of-states mass, with all bands and valleys, is 14.3 mₑ. At the edge's own wavevector, the next band of its spin lies 0.10 eV lower. Among the states within 0.1 eV of the edge, that vertical distance is no smaller.", "The magnetic cell is twice as large as the crystal's primitive cell. That folds the bands, so the next band can be the same one, brought from another wavevector.", "The remaining notes are on the crystal's structure and ground state.", "The magnetic order is undecided, since the lowest states are too close to rank with confidence. The spins lie 7.1 Å or more apart and hardly couple, so they would be paramagnetic at all but the lowest temperatures.", "The gap depends on the order: in r²SCAN+U+rVV10 and on the same k-points, another state, with a net moment of 4.0 μB per formula unit, has a gap that is 0.14 eV narrower."], "on_the_method": {"known_error": "We have no test on magnets or on bands as narrow as its holes', whose masses depend strongly on the functional and the U, and whose real carriers often hop as small polarons."}}, "run_times": {"this_property": ["r²SCAN+U+rVV10 single point with band energies, 6 runs (26 atoms, 64 k-points, spin-polarised): from 60 s (bands at 1 k-point) to 7.2 min (bands at 152 k-points) on 16 vCPUs (Intel Xeon), summing to 27 min.", "BoltzTraP2, band interpolation and Boltzmann transport (26 atoms, 10 bands, 365 irreducible k-points): 8 s on 4 vCPUs (AMD EPYC).", "Together these used 7.1 vCPU-hours."]}}